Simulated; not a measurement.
{"formula": "SeO2", "space_group": "Pmc2_1", "property": "orbital make-up of the electronic states", "method": {"name": "r²SCAN+rVV10, with Löwdin's projections of the states", "program": "our DFT code", "known_error": "In our tests on 61 crystals, our DFT code and VASP agreed within 0.05 eV on a centre and 1 point on a share nine times in ten, but another choice of orbitals often changes a share by 10 to 60% of itself, and typically moves a centre by 0.1 eV, or by 0.3 for an early metal's d and 0.7 for a metal's p."}, "notes": ["Our DFT code projects the states on free atoms' orbitals, made orthogonal by Löwdin's method, and our own script averages over energy, so counts and shares are approximate.", "A shell's centre is the mean energy of the middle 80% of its filled states, over all its element's atoms, and its marks are the means around their 10% and 90% points. Its count includes its share of the bonds, so a formally empty shell has one too.", "What a shell has below the lowest energy that is counted, as in the 2s bands of N, O and F, is left out, so its count can be short.", "Energies are from the valence-band top, and states are counted down to −12 eV. A shell may have gaps between its marks, so its centre is a mean and needn't be a level. Weight in a distant band can pull a mark far out, and the centre too.", "The shares of the highest filled and the lowest empty state are means over any states that are degenerate with them. Those within 0.3 eV can differ, since a flatter band nearby can outweigh that state.", "The rest of the states lies in shells that aren't named, such as most elements' outer s, or in no orbital, as between the atoms.", "These states are calculated without spin–orbit coupling, which would split Se 4p.", "The remaining notes are on the crystal's structure and ground state.", "The gap in r²SCAN+rVV10 is typically 20 to 30% too narrow, by our tests."], "values": {"filled_shells": {"Se 4p": {"electrons_per_atom": 2.1, "centre_eV": -4.85, "lower_mark_eV": -7.7, "upper_mark_eV": -1.6}, "O 2p": {"electrons_per_atom": 4.7, "centre_eV": -2.62, "lower_mark_eV": -6.5, "upper_mark_eV": -0.5}}, "shares_within_0.3_eV_of_the_valence_band_top_percent": {"O 2p": 84, "Se 4p": 6, "the rest": 9}, "shares_within_0.3_eV_of_the_conduction_band_bottom_percent": {"Se 4p": 59, "O 2p": 28, "the rest": 13}, "shares_of_the_highest_filled_state_percent": {"O 2p": 83, "Se 4p": 7, "the rest": 10}, "shares_of_the_lowest_empty_state_percent": {"Se 4p": 57, "O 2p": 23, "the rest": 20}}, "structure": {"cell": {"a": 5.082, "b": 4.488, "c": 7.329}, "sites": [["Se", "2a", 0, 0.1265, 0], ["Se", "2b", 0.5, 0.2542, 0.3788], ["O", "2a", 0, 0.268, 0.205], ["O", "2b", 0.5, 0.3907, 0.9222], ["O", "4c", 0.2506, 0.1493, 0.5427]], "relaxed_in": "r²SCAN+rVV10", "starting_structure": "a calculated one from the Materials Project"}, "ground_state": {"method": "r²SCAN+rVV10", "program": "our DFT code", "energy_above_hull_meV_per_atom": 0, "magnetic_order": "none"}, "run_times": {"this_property": ["Our DFT code, r²SCAN+rVV10 single point with density of states (12 atoms, 120 k-points, 1,144-point k-mesh for the density of states): 16 s on 16 vCPUs (AMD EPYC)."]}}